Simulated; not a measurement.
{"formula": "CuGa", "space_group": "C2/m", "property": "electric field gradients and quadrupole couplings", "method": {"name": "r²SCAN", "program": "dft", "known_error": "In our tests on 74 crystals, 83 quadrupole couplings of various elements lay typically 10% from the measured ones, and within 25% four times in five, though small ones can be far off."}, "notes": ["The gradients are for atoms at rest. Vzz is the tensor's principal value of largest size. A coupling is the size of eQVzz/h, for the isotope's tabulated quadrupole moment Q (Stone, IAEA, INDC(NDS)-0833, 2021)."], "caution": "Some of these results are doubtful; see the notes after them.", "structure": {"cell": {"a": 8.191, "b": 3.001, "c": 5.861, "beta": 128.96}, "sites": [["Cu", "4i", 0.1918, 0, 0.1154], ["Ga", "4i", 0.4356, 0, 0.6688]], "relaxed_in": "r²SCAN", "starting_structure": "a calculated one from the Alexandria database"}, "values": {"sites": {"Cu": {"Vzz_1e21_V_per_m2": -2.23, "asymmetry": 0.82, "Vzz_axis": "at 30° to its shortest bond (to Ga)", "isotope": "63Cu", "quadrupole_coupling_size_MHz": 11.9, "highest_NQR_line_MHz": 6.56}, "Ga": {"Vzz_1e21_V_per_m2": 5.43, "asymmetry": 0.49, "isotope": "69Ga", "quadrupole_coupling_size_MHz": 22.4, "highest_NQR_line_MHz": 11.7}}}, "ground_state": {"method": "r²SCAN", "program": "dft", "energy_above_hull_meV_per_atom": 54, "magnetic_order": "none"}, "notes_on_the_results": {"notes": ["By Löwdin's projections, Cu's d orbitals hold 9.72 electrons, and dxy + dx²−y² − (dxz + dyz)/2 − dz² is +0.01, with z along the axis of Vzz. These counts move charge from anions to cations, so they compare only between sites with like neighbours, and to about 0.03 electron. A positive imbalance makes Vzz more positive, but uneven p orbitals, which aren't counted, often outweigh it.", "At Ga, a coarser mesh of k-points may change the gradient by up to a quarter, or by 0.04 × 10²¹ V/m² where it is small.", "Where the asymmetry is near 1, Vzz's sign and axis say little.", "The remaining notes are on the crystal's structure and ground state.", "The crystal lies 54 meV per atom above another structure of this formula, one from our own calculations in space group C2/m too but with its atoms arranged differently."]}, "run_times": {"this_property": ["r²SCAN single point with electric field gradients, 2 runs (4 atoms): 30 s (7,098 k-points) and 80 s (18,468 k-points) on 16 vCPUs (Intel Xeon).", "r²SCAN single point (4 atoms, 3,993 k-points): 25 s on 16 vCPUs (Intel Xeon).", "Together these used 36 vCPU-minutes."]}}